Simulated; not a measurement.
{"formula": "PdGaAl", "space_group": "F-43m", "property": "Bader charges", "method": {"name": "r²SCAN, with Bader's analysis of the density", "program": "our DFT code", "known_error": "In our tests on over 100 crystals, our DFT code's and VASP's mean charges of an element differed by 0.01 e in the median, and by about 0.3 e at most, in perchlorates, where our DFT code's match a calculation with all the electrons."}, "notes": ["A Bader charge is not an oxidation state: in a salt it's usually smaller, and in an alloy it also counts how the atoms share the space.", "Our own script averages the atoms' charges, and gives any maximum of the density on a bond between two like atoms of a non-metal or metalloid to those atoms.", "Electrons between the atoms, as in an electride, count as an atom's unless the density has a maximum there."], "values": {"mean_charges_e": {"Pd": -2.05, "Ga": 0.31, "Al": 1.75}, "mean_basin_volumes_Å3": {"Pd": 26.4, "Ga": 16.4, "Al": 8.6}}, "structure": {"cell": {"a": 5.902}, "sites": [["Pd", "4a", 0, 0, 0], ["Ga", "4c", 0.25, 0.25, 0.25], ["Al", "4d", 0.75, 0.75, 0.75]], "relaxed_in": "r²SCAN", "starting_structure": "a calculated one from the Alexandria database"}, "ground_state": {"method": "r²SCAN", "program": "our DFT code", "energy_above_hull_meV_per_atom": 75, "magnetic_order": "none"}, "run_times": {"this_property": ["Our DFT code, r²SCAN single point with Bader charges (3 atoms, 16×16×16 k-mesh): 9 s on 4 vCPUs (AMD EPYC)."]}}